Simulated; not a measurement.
{"formula": "SrSn2Cl6·5H2O", "space_group": "C2/c", "property": "Mössbauer parameters", "of": {"nucleus": "119Sn"}, "method": {"name": "r²SCAN+rVV10", "program": "dft", "known_error": "In our tests its isomer shifts missed 27 measured ones by 0.12 mm/s on average, and its splittings were typically a quarter off, and too large for tin(II)."}, "notes": ["The parameters are for atoms at rest. Velocities are for the γ ray of 23.87 keV. The splitting has the sign of eQVzz, for the excited level's tabulated quadrupole moment Q of −132 mb (Stone, IAEA, INDC(NDS)-0833, 2021).", "The isomer shift is against CaSnO₃ or SnO₂, from the density at the nucleus by a straight line that is fitted to the measured shifts of 27 sites. How well it ranks similar crystals hasn't been tested.", "Spin–orbit coupling is left out, which can move the gradients at and beside Sn. In our tests it moved some heavy elements' by next to nothing, and Bi's in Bi₂Se₃ by over half.", "The remaining notes are on the crystal's structure and ground state.", "The gap in r²SCAN+rVV10 is typically 20 to 30% too narrow, by our tests."], "values": {"sites": {"Sn": {"isomer_shift_mm_per_s": 3.98, "quadrupole_splitting_mm_per_s": 0.84, "Vzz_1e21_V_per_m2": -9.75, "asymmetry": 0.46, "Vzz_axis": "at 47° to its shortest bond (to Cl)"}}}, "structure": {"cell": {"a": 14.737, "b": 11.898, "c": 8.95, "beta": 115.77}, "sites": [["Sr", "4e", 0, 0.0076, 0.25], ["Sn", "8f", 0.1331, 0.3954, 0.9806], ["O", "4e", 0, 0.218, 0.25], ["O", "8f", 0.0757, 0.0911, 0.5627], ["O", "8f", 0.1822, 0.0737, 0.3152], ["H", "8f", 0.0573, 0.2673, 0.2741], ["H", "8f", 0.0567, 0.1702, 0.5439], ["H", "8f", 0.1489, 0.0936, 0.6241], ["H", "8f", 0.1861, 0.117, 0.2259], ["H", "8f", 0.2226, 0.1152, 0.4157], ["Cl", "8f", 0.0576, 0.3668, 0.5935], ["Cl", "8f", 0.1416, 0.1739, 0.9634], ["Cl", "8f", 0.1909, 0.3592, 0.3004]], "relaxed_in": "r²SCAN+rVV10", "starting_structure": "a calculated one from the Materials Project"}, "ground_state": {"method": "r²SCAN+rVV10", "program": "dft", "energy_above_hull_meV_per_atom": 2, "magnetic_order": "none"}, "notes_on_the_results": {"notes": ["By Löwdin's projections, Sn's valence shell holds 1.91 s and 1.36 p electrons, of which the p orbital along the axis of Vzz holds 0.53 electrons, and the two across it 0.42 each on average. These counts move charge from anions to cations, so they compare only between sites with like neighbours, and to about 0.03 electron. In our tests an imbalance of under 0.2 electron followed the gradient poorly. In a few test crystals an s electron was worth about +3.6 mm/s of shift, and a p electron −0.4."]}, "run_times": {"this_property": ["r²SCAN+rVV10 single point with electric field gradients (48 atoms, 75 k-points): 30 s on 16 vCPUs (AMD EPYC).", "r²SCAN+rVV10 single point (48 atoms, 75 k-points): 36 s on 16 vCPUs (AMD EPYC).", "Together these used 18 vCPU-minutes."]}}